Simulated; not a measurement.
{"material": "amorphous B₅₈N₃₅C₇ at 3.240 g/cm³", "family": "covalent amorphous films", "design": {"base": "B", "second": "N", "second_percent": 35, "third": "C", "third_percent": 7, "fourth": null, "fourth_percent": 0, "packing": 98}, "nominal_atomic_percent": {"B": 58.0, "C": 7.0, "N": 35.0}, "method": "One cell of this glass, which learned potentials quenched from the melt and DFT then relaxed. One cell's values scatter about the glass's. Springs hindered gas molecules from forming while it was hot, and where there is Si they also hinder any O from bonding to C or H. The density is an input. So fast a quench leaves far more dangling bonds than a real film has, and the composition may really crystallise or unmix. VASP then calculated the cells in r²SCAN+rVV10 at one k-point, without spin. A cell counts as relaxed if no force is over 0.15 eV/Å. A learned potential proposes how the ions follow a strain or a field, and directions in which it slides are pinned. That can leave one cell's modulus a fifth too high. The moduli are Voigt's averages, an upper bound. Neighbours are counted within 0.4 Å of the sum of their covalent radii but not across four-membered rings, and their means are over the atoms other than hydrogen. The mean bond length averages each kind of bond's median, and leaves out bonds to hydrogen. The formation energy is from the elements' crystals and molecules, whose runs had their own cutoff and k-meshes, with no correction. The electrons' responses are plain r²SCAN's. The spectrum is of independent electrons on a finer mesh, with the empty bands raised by HSE06's shift. The index is at 633 nm, from ε∞ in a finite field, with that spectrum's dispersion. A defect's absorption can pull a cell's index below √ε∞.", "check_against_measurements": {"summary": "Against measurements on deposited films, at their measured densities, this method's mean error, and its root-mean-square error in a change, were: Young's modulus 15% high and 31% (9 cases, and 4 with no value); index 31% high and 76% (10 cases, and 7 with no value); dielectric constant κ 4% low and 23% (13 cases, and 1 with no value). Over amorphous materials of all sorts, they were 1% high and 2% for 50 bond lengths, and 1% high and 13% for 53 coordination numbers. The index did no better than predicting no change. No formation energy or thermal conductivity was compared.", "properties": {"Young's modulus": {"bar": "missed, with an error in a change of 31%, against a bar of 22% and 143% for predicting no change", "least_change_taken_as_resolved": "37%"}, "dielectric constant κ": {"bar": "missed, with an error in a change of 23%, against a bar of 15% and 40% for predicting no change", "least_change_taken_as_resolved": "27%"}, "mean bond length": {"bar": "missed, with an error in a change of 2.7% among films, against a bar of 2% and 22% for predicting no change", "least_change_taken_as_resolved": "4%"}, "mean coordination number": {"bar": "missed, with an error in a change of 13% (15% among films), against a bar of 10% and 69% for predicting no change", "least_change_taken_as_resolved": "17%"}}, "failed": {"refractive index": "an error in a change of 76%, against a bar of 3.5% and 18% for predicting no change"}}, "atoms_in_the_cell": {"B": 57, "C": 7, "N": 35}, "density_g_per_cm3": 3.24, "youngs_modulus_gpa": 646.531, "mean_coordination": 4.141, "mean_bond_length_angstrom": 1.58, "formation_energy_ev_per_atom": -0.529, "pressure_gpa": 22.741, "refractive_index": 2.659, "bulk_modulus_gpa": 363.724, "shear_modulus_gpa": 268.55, "electronic_dielectric_constant": 6.379, "hse06_gap_between_levels_at_gamma_ev": 1.765, "failures": [], "structure_from_the_learned_potential": {"cubic_cell_side_angstrom": 8.482, "positions_angstrom": {"B": [[1.375, 1.615, 7.476], [3.773, 1.978, 6.833], [3.86, 4.533, 1.105], [1.476, 6.713, 3.556], [0.722, 7.442, 2.317], [0.925, 7.363, 8.17], [8.001, 1.083, 0.647], [1.897, 2.051, 3.707], [6.52, 2.601, 1.646], [4.375, 6.888, 1.416], [3.707, 0.609, 2.395], [3.709, 3.106, 1.811], [2.556, 8.068, 4.284], [7.393, 5.966, 7.293], [4.021, 1.801, 4.16], [4.884, 4.518, 4.245], [6.065, 5.1, 0.624], [5.097, 6.966, 7.603], [0.537, 3.21, 0.926], [2.363, 2.275, 1.257], [7.576, 3.009, 3.823], [5.96, 4.909, 2.793], [0.314, 7.738, 5.35], [7.987, 8.173, 7.721], [7.447, 4.882, 1.747], [8.314, 4.698, 7.748], [8.467, 0.443, 2.359], [5.044, 2.809, 0.611], [7.057, 3.234, 7.833], [5.176, 7.186, 3.554], [0.694, 3.569, 5.648], [2.955, 5.926, 3.829], [2.254, 3.954, 7.647], [0.883, 1.357, 4.871], [3.113, 3.937, 5.171], [3.528, 0.517, 8.463], [7.533, 7.283, 2.215], [6.876, 0.253, 1.678], [4.745, 4.339, 6.926], [5.797, 2.463, 5.679], [5.834, 0.915, 7.646], [3.16, 6.289, 7.833], [1.728, 3.941, 3.2], [3.877, 6.287, 5.54], [1.626, 5.499, 1.23], [4.772, 1.906, 2.514], [4.144, 3.285, 3.44], [7.625, 1.477, 6.014], [2.421, 8.2, 6.345], [7.038, 7.325, 0.574], [7.858, 5.685, 4.426], [1.506, 5.794, 6.03], [6.329, 0.96, 3.819], [6.787, 4.678, 5.604], [6.507, 7.617, 5.739], [4.774, 0.088, 5.539], [1.481, 0.018, 1.167]], "C": [[5.867, 8.155, 4.418], [0.285, 1.803, 3.309], [1.209, 2.723, 2.405], [7.759, 8.385, 6.153], [0.717, 0.494, 8.306], [7.122, 5.997, 3.045], [6.774, 0.267, 0.14]], "N": [[0.55, 2.12, 6.112], [1.364, 6.951, 1.029], [6.592, 2.073, 6.918], [3.522, 7.752, 5.434], [6.822, 2.01, 4.677], [4.47, 5.994, 4.167], [5.548, 3.978, 5.649], [7.708, 2.526, 0.622], [3.956, 7.408, 0.099], [2.714, 0.926, 7.155], [0.603, 6.416, 4.805], [0.317, 4.71, 0.873], [6.299, 6.321, 8.266], [2.763, 5.055, 0.193], [5.626, 3.932, 8.174], [2.742, 0.781, 1.23], [1.068, 4.53, 6.776], [4.589, 1.604, 8.161], [6.907, 3.67, 2.592], [1.453, 0.051, 5.17], [2.016, 5.311, 2.781], [1.671, 2.787, 8.414], [4.864, 5.464, 1.599], [7.958, 4.14, 4.844], [1.919, 6.909, 7.087], [1.868, 3.399, 4.568], [3.423, 3.492, 6.692], [5.455, 8.148, 6.787], [4.342, 5.853, 6.883], [6.906, 6.095, 5.846], [4.53, 1.61, 5.562], [2.9, 0.915, 3.654], [6.198, 1.33, 2.41], [4.371, 7.739, 2.477], [2.709, 5.413, 5.225]]}}, "structure_relaxed_by_dft": {"cubic_cell_side_angstrom": 8.482, "positions_angstrom": {"B": [[1.372, 1.585, 7.474], [3.778, 1.966, 6.838], [3.843, 4.519, 1.158], [1.478, 6.703, 3.555], [0.742, 7.48, 2.306], [0.897, 7.313, 8.136], [8.003, 1.089, 0.665], [1.862, 2.062, 3.653], [6.501, 2.638, 1.611], [4.342, 6.909, 1.407], [3.651, 0.613, 2.419], [3.756, 3.071, 1.791], [2.538, 8.057, 4.267], [7.52, 6.102, 7.352], [4.024, 1.762, 4.168], [4.863, 4.445, 4.31], [6.042, 5.127, 0.584], [5.114, 6.977, 7.604], [0.556, 3.202, 0.908], [2.392, 2.294, 1.229], [7.555, 3.006, 3.836], [6.106, 5.046, 2.441], [0.31, 7.716, 5.361], [7.961, 8.131, 7.678], [7.609, 4.878, 1.822], [8.314, 4.7, 7.727], [8.45, 0.475, 2.366], [5.084, 2.826, 0.595], [7.07, 3.245, 7.807], [5.079, 7.183, 3.569], [0.681, 3.562, 5.659], [2.963, 5.885, 3.826], [2.26, 3.944, 7.66], [0.846, 1.349, 4.897], [3.065, 3.907, 5.239], [3.53, 0.523, 8.464], [7.553, 7.338, 2.267], [6.832, 0.289, 1.703], [4.758, 4.355, 6.929], [5.792, 2.456, 5.677], [5.836, 0.915, 7.648], [3.163, 6.285, 7.843], [1.662, 3.973, 3.224], [3.89, 6.273, 5.538], [1.62, 5.507, 1.219], [4.743, 1.867, 2.597], [4.231, 3.307, 3.411], [7.604, 1.469, 6.002], [2.429, 8.185, 6.338], [6.998, 7.34, 0.664], [7.86, 5.672, 4.458], [1.513, 5.781, 6.032], [6.348, 0.931, 3.807], [6.829, 4.653, 5.716], [6.491, 7.605, 5.734], [4.772, 0.083, 5.529], [1.481, 0.019, 1.132]], "C": [[5.852, 8.128, 4.388], [0.258, 1.822, 3.334], [1.212, 2.748, 2.404], [7.734, 8.389, 6.13], [0.693, 0.476, 8.295], [7.227, 5.986, 3.033], [6.773, 0.263, 0.152]], "N": [[0.544, 2.111, 6.112], [1.385, 6.952, 1.008], [6.589, 2.076, 6.918], [3.522, 7.742, 5.41], [6.804, 1.994, 4.672], [4.487, 5.93, 4.146], [5.546, 3.986, 5.625], [7.723, 2.539, 0.619], [3.964, 7.42, 0.093], [2.711, 0.916, 7.14], [0.618, 6.399, 4.828], [0.327, 4.694, 0.868], [6.322, 6.347, 8.299], [2.771, 5.046, 0.209], [5.65, 3.957, 8.161], [2.732, 0.79, 1.221], [1.08, 4.525, 6.779], [4.595, 1.611, 8.16], [6.908, 3.677, 2.598], [1.432, 0.048, 5.158], [1.982, 5.318, 2.792], [1.676, 2.773, 8.409], [4.86, 5.499, 1.567], [7.958, 4.124, 4.869], [1.933, 6.899, 7.079], [1.854, 3.372, 4.574], [3.424, 3.484, 6.702], [5.44, 8.15, 6.779], [4.352, 5.856, 6.891], [6.942, 6.092, 5.885], [4.522, 1.609, 5.558], [2.846, 0.954, 3.677], [6.134, 1.369, 2.405], [4.263, 7.719, 2.5], [2.725, 5.382, 5.233]]}}, "run_times": ["melt and quenches on learned NEPs in LAMMPS, and an anneal on PET-MAD-S 1.6, 6 runs (99 to 101 atoms): 5,233 to 6,808 s each on 4 vCPUs (AMD EPYC).", "r²SCAN+rVV10 relaxation in VASP, 5 runs (99 to 101 atoms): 308 to 487 s each on 16 vCPUs (AMD EPYC, Intel Xeon).", "r²SCAN response to a field in VASP, 3 runs (99 to 101 atoms): 221 to 394 s each on 16 vCPUs (Intel Xeon).", "r²SCAN+rVV10 force constants in VASP, with no result: 203 s on 16 vCPUs (Intel Xeon).", "r²SCAN+rVV10 elastic constants in VASP, with no result: 371 s on 16 vCPUs (AMD EPYC).", "HSE06 levels in VASP, 4 runs (99 to 101 atoms): 41 to 62 s each on 16 vCPUs (AMD EPYC, Intel Xeon).", "r²SCAN optical spectrum in VASP, 4 runs (99 to 101 atoms): 124 to 249 s each on 16 vCPUs (AMD EPYC, Intel Xeon).", "r²SCAN+rVV10 force constants in VASP, 2 runs (99 to 101 atoms): 331 to 508 s each on 16 vCPUs (AMD EPYC).", "r²SCAN+rVV10 elastic constants in VASP, 4 runs (99 to 101 atoms): 571 to 2,529 s each on 16 vCPUs (AMD EPYC, Intel Xeon).", "r²SCAN response to a field in VASP, with no result: 2,083 s on 16 vCPUs (AMD EPYC)."]}